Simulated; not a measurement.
{"formula": "La3Pd2ZnIn3", "space_group": "P-62m", "property": "orbital make-up of the electronic states", "method": {"name": "r²SCAN, with Löwdin's projections of the states", "program": "our DFT code", "known_error": "In our tests on 61 crystals, our DFT code and VASP agreed within 0.05 eV on a centre and 1 point on a share nine times in ten, but another choice of orbitals often changes a share by 10 to 60% of itself, and typically moves a centre by 0.1 eV, or by 0.3 for an early metal's d and 0.7 for a metal's p."}, "notes": ["Our DFT code projects the states on free atoms' orbitals, made orthogonal by Löwdin's method, and our own script averages over energy, so counts and shares are approximate.", "A shell's centre is the mean energy of the middle 80% of its filled states, over all its element's atoms, and its marks are the means around their 10% and 90% points. Its count includes its share of the bonds, so a formally empty shell has one too.", "In our tests against measurement (in arXiv:1505.05245 and arXiv:2007.11150), r²SCAN put the d states of Zn and Cd 1.6 to 3.2 eV too high.", "Energies are from the Fermi level, and states are counted down to −12 eV, or −17 for La 5d, Zn 3d, In 5s and In 5p. A shell may have gaps between its marks, so its centre is a mean and needn't be a level. Weight in a distant band can pull a mark far out, and the centre too.", "Densities of states are of both spins, and are converged to about 5%, except beside narrow peaks and in dips. Those at the Fermi level are averaged over about 0.1 eV, so beside a steep edge they take in its tail.", "The rest of the states lies in shells that aren't named, such as most elements' outer s, or in no orbital, as between the atoms. Most metals' empty p shells aren't projected on, so their neighbours' counts and shares take in part of that weight.", "The d shell of La is wide enough to take in part of the neighbours' states, so its weight in the filled states and at the Fermi level can be too high.", "The f shell of La is empty in the free atom, so its count is mixed in from other states, and its weight in the filled states and at the Fermi level depends much on the projection.", "These states are calculated without spin–orbit coupling, which would split In 5p."], "values": {"filled_shells": {"La 5d": {"electrons_per_atom": 2.1, "centre_eV": -2.17, "lower_mark_eV": -5.2, "upper_mark_eV": -0.3}, "La 4f": {"electrons_per_atom": 0.2, "centre_eV": -1.6, "lower_mark_eV": -3.8, "upper_mark_eV": -0.2}, "Pd 4d": {"electrons_per_atom": 9.2, "centre_eV": -3.21, "lower_mark_eV": -3.7, "upper_mark_eV": -2.4}, "Zn 3d": {"electrons_per_atom": 9.9, "centre_eV": -7.56, "lower_mark_eV": -7.7, "upper_mark_eV": -7.4}, "In 5s": {"electrons_per_atom": 1.2, "centre_eV": -5.46, "lower_mark_eV": -7.9, "upper_mark_eV": -2.0}, "In 5p": {"electrons_per_atom": 2.3, "centre_eV": -2.12, "lower_mark_eV": -5.6, "upper_mark_eV": -0.4}}, "states_at_the_fermi_level_per_eV_per_atom": 0.45, "mean_states_per_eV_per_atom_in_ranges_from_the_fermi_level": {"−1.5 to 0 eV": 0.58, "−0.3 to 0 eV": 0.58, "0 to 0.3 eV": 0.36, "0 to 1.5 eV": 0.64}, "shares_at_the_fermi_level_percent": {"La 5d": 46, "In 5p": 31, "La 4f": 6, "Pd 4d": 5, "In 5s": 2, "the rest": 9}, "states_at_the_fermi_level_per_eV_per_atom_of_its_element": {"La 5d": 0.62, "La 4f": 0.077, "Pd 4d": 0.11, "Zn 3d": 0.007, "In 5s": 0.028, "In 5p": 0.42}}, "structure": {"cell": {"a": 7.754, "c": 4.208}, "sites": [["La", "3f", 0.4183, 0, 0], ["Pd", "2d", "1/3", "2/3", 0.5], ["Zn", "1a", 0, 0, 0], ["In", "3g", 0.7562, 0, 0.5]], "relaxed_in": "r²SCAN", "starting_structure": "a guess, made by putting other elements into another crystal's structure, and relaxing or resizing it with learned potentials"}, "ground_state": {"method": "r²SCAN", "program": "our DFT code", "energy_above_hull_meV_per_atom": 4, "magnetic_order": "none"}, "notes_on_the_results": {"notes": ["Within 1.5 eV of the Fermi level the density of states, per eV and atom and averaged over about 0.1 eV, is highest (1.02) at +1.45 eV. Within 1.5 eV of the Fermi level it is lowest (0.27) at +0.30 eV."]}, "run_times": {"this_property": ["Our DFT code, r²SCAN single point with density of states (9 atoms, 324 k-points, 1,600-point k-mesh for the density of states): 28 s on 16 vCPUs (AMD EPYC)."]}}